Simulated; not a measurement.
{"material": "amorphous SiO₂/largely crystalline HfO₂ with an oxide layer of 75% La and 25% Zr", "family": "dipole layers between amorphous silica and largely crystalline hafnia", "design": {"dopant": "La", "codopant": "Zr", "share": 25}, "added_cations_1e14_per_cm2": {"La": 5.44, "Zr": 1.81}, "method": "Learned potentials made this structure. NEP89 quenched the two films, and PET-MAD relaxed them, and then, with every mass set to 25 u, melted the middle of the stack at 5000 K, held it at 3200 K for 4.5 ps, cooled it to 1400 K in 9 ps and then to 100 K, and relaxed it. r²SCAN at 500 eV (PAW, Γ point, dipole correction) then relaxed it for up to 12 steps, towards 0.12 eV/Å. Atoms tagged 0 stayed where the potentials put them, and those tagged 2 moved as one body. The undoped stacks' and crystalline oxides' values were calculated beforehand in the DFT code, with the same PAW files. A threshold shift is the vacuum step of a blank, which is the same stack with a layer of HfO₂, less this stack's.", "check_against_measurements": "This method missed its check: for six elements, differences between mean shifts were 0.32 V off, where 0.25 was allowed and predicting no change gives 0.44. That supports a large change's direction, and not its size. The other quantities are unchecked. No measured shift was compared for Zr.", "limits": "There is no silicon channel, gate metal or fixed charge, and the layer was put at the interface by hand. The potentials have no explicit long-range electrostatics. PET-MAD's energies favour large dipoles more than r²SCAN's do, so it probably exaggerates differences between layers. The slab's free faces can set its gap. The melt's height is fixed by an assumed volume for each oxide, which the added thickness mostly repeats.", "note": "This is one small glass. Its step scatters from glass to glass by 0.6 to 1.2 V, depending on the layer, so only the mean of many is a prediction. A state's shares are as the DFT code divides it among the atoms, and another division would give other shares.", "zero_of_the_shifts": "The blank only adds HfO₂ to HfO₂, which should shift nothing, yet its vacuum step lies 0.26 ± 0.05 V from that of the stack with no layer, for an unknown cause. So the zero of these shifts is unsure by about that much, and those from the blank were mostly more negative than the measured ones.", "threshold_shift_of_all_cells_V": {"mean": -0.582, "standard_error": 0.071, "cells": 128, "mean_from_the_stack_with_no_layer": -0.317}, "r2SCAN": {"vacuum_step_hafnia_less_silica_eV": -1.589, "slab_gap_eV": 4.487, "highest_filled_state_shares": {"O": 0.94, "Si": 0.03, "Hf": 0.0, "La": 0.02, "Zr": 0.0}, "lowest_empty_state_shares": {"O": 0.41, "Si": 0.0, "Hf": 0.57, "La": 0.01, "Zr": 0.01}, "threshold_shift_V": -0.306, "largest_force_left_eV_per_angstrom": 0.095, "dopants": {"La": {"effective_coordination_number": 5.58, "oxygen_bond_angstrom": 2.421, "share_of_its_oxygens_on_Si": 0.48, "share_of_its_oxygens_on_Hf": 0.55}, "Zr": {"effective_coordination_number": 4.7, "oxygen_bond_angstrom": 2.029, "share_of_its_oxygens_on_Si": 0.33, "share_of_its_oxygens_on_Hf": 0.44}}, "Si_O_Si_bridges": 42, "oxygens_on_one_Si": 12, "O_O_bonds": 0}, "structure_from_the_learned_potentials": {"cell_angstrom": [10.5, 10.5, 29.0], "elements": "O O O O Si Si O Si Si Si Si O O Si O O O O Si O O O Si O O O Si Si O Si Si Si Si O O O O Si O O O Si O Si O O O O Si O O O O O O Si Si O Si O O O O O Si O O O O Si O O Hf O O O O O O O O O O O O O O Hf O Hf O Hf O O Hf O O O O O Hf Hf O Hf O O O O O Hf O Hf Hf Hf O Hf O Hf O Hf O O O O O O Hf Hf Hf O Hf O O O Hf Hf Hf O O O O Hf Hf O O O O La La O O O Zr La O La O O O La La O Zr O O", "tags": "111001101011111101001001001001000101011101111011100000110100111010100101112111121122211222112212121121212222222112221212121211122212112121121112111111111111111111111", "positions_angstrom": [[0.649, 6.837, 10.073], [1.055, 6.767, 12.921], [0.595, 4.19, 13.292], [1.158, 9.436, 7.08], [10.282, 9.322, 7.886], [10.228, 8.143, 10.506], [3.257, 4.479, 12.878], [3.871, 9.848, 6.394], [9.496, 10.179, 12.712], [7.702, 5.45, 6.346], [3.267, 9.777, 9.559], [1.551, 4.49, 10.889], [2.697, 8.447, 10.176], [9.323, 4.892, 15.794], [0.33, 5.935, 19.584], [8.939, 1.003, 11.809], [6.388, 6.367, 6.147], [4.196, 1.831, 11.371], [8.786, 3.986, 8.739], [4.925, 8.612, 6.224], [10.229, 4.654, 8.958], [4.45, 1.598, 8.716], [5.206, 7.167, 6.908], [8.284, 9.535, 13.552], [5.641, 7.363, 8.472], [8.546, 9.056, 5.306], [8.045, 6.497, 11.455], [4.771, 2.083, 7.203], [7.656, 3.997, 5.612], [1.881, 3.857, 12.347], [1.164, 9.407, 5.468], [3.706, 4.853, 7.803], [9.131, 0.048, 5.709], [4.876, 4.922, 8.965], [3.899, 6.18, 6.867], [8.396, 3.284, 10.208], [9.299, 10.493, 7.339], [7.896, 2.175, 11.333], [6.625, 1.509, 10.56], [8.671, 7.669, 10.534], [9.624, 7.906, 7.426], [2.731, 1.094, 11.557], [9.313, 5.58, 11.928], [7.237, 3.046, 14.439], [4.778, 10.08, 10.214], [0.422, 7.996, 5.06], [1.821, 2.226, 12.254], [2.66, 10.292, 12.537], [5.506, 6.259, 9.691], [3.931, 3.467, 6.971], [6.352, 2.299, 7.07], [4.395, 0.877, 6.16], [0.125, 0.099, 5.003], [2.744, 9.601, 5.21], [6.949, 1.622, 15.182], [1.057, 5.3, 9.596], [9.46, 7.758, 5.79], [4.603, 6.636, 10.975], [7.792, 2.586, 6.417], [8.871, 6.288, 5.57], [6.076, 4.125, 14.833], [7.37, 2.953, 12.767], [7.25, 6.823, 12.809], [8.246, 1.367, 5.427], [5.098, 1.175, 10.177], [8.867, 2.793, 7.628], [2.334, 0.554, 10.078], [2.251, 5.004, 8.501], [7.91, 5.144, 7.952], [10.435, 5.666, 13.134], [3.472, 9.816, 7.982], [10.438, 9.342, 9.451], [9.778, 4.297, 19.954], [3.207, 6.0, 20.377], [1.478, 9.513, 23.994], [5.696, 2.51, 20.214], [4.923, 7.393, 14.172], [8.411, 4.147, 18.478], [8.216, 5.829, 16.509], [6.72, 6.015, 23.997], [3.171, 9.508, 20.351], [8.481, 1.021, 18.309], [1.792, 7.763, 22.178], [9.535, 9.518, 23.945], [9.532, 6.022, 23.952], [5.666, 6.124, 19.725], [4.251, 2.621, 16.513], [5.572, 0.765, 23.566], [4.322, 4.272, 21.984], [8.164, 6.019, 22.475], [2.511, 8.794, 15.382], [4.391, 7.682, 19.869], [4.322, 0.766, 21.979], [7.048, 4.267, 22.181], [4.716, 4.587, 16.539], [7.047, 0.767, 22.181], [0.382, 2.665, 19.599], [4.278, 6.025, 23.942], [5.92, 4.106, 18.189], [3.317, 4.491, 18.158], [5.576, 4.267, 23.569], [1.817, 9.478, 18.735], [7.046, 7.767, 22.184], [7.15, 2.548, 18.885], [1.795, 0.765, 22.177], [9.574, 0.767, 21.991], [9.534, 2.517, 23.946], [6.721, 9.517, 23.997], [1.793, 4.269, 22.172], [2.91, 9.515, 22.461], [4.279, 9.518, 23.934], [9.891, 0.801, 19.852], [4.206, 7.794, 15.981], [0.33, 0.765, 23.572], [9.574, 4.269, 21.992], [5.572, 7.766, 23.57], [8.452, 2.462, 20.431], [0.33, 4.266, 23.573], [3.267, 7.929, 18.139], [0.328, 7.764, 23.576], [8.046, 7.76, 18.498], [1.476, 6.012, 23.995], [8.432, 9.654, 20.149], [1.477, 2.519, 23.988], [0.125, 4.48, 16.65], [0.554, 0.461, 18.166], [4.518, 0.734, 19.808], [2.913, 6.017, 22.464], [8.162, 9.517, 22.473], [4.28, 2.518, 23.933], [7.233, 5.896, 18.369], [6.721, 2.516, 23.993], [3.297, 0.446, 18.204], [5.98, 0.958, 18.171], [8.164, 2.516, 22.472], [9.704, 7.767, 19.797], [2.911, 2.518, 22.459], [3.229, 2.49, 20.189], [8.252, 9.578, 16.526], [9.575, 7.764, 21.991], [8.39, 6.009, 20.322], [4.419, 4.29, 19.868], [7.31, 9.688, 18.338], [4.322, 7.765, 21.981], [5.565, 9.308, 16.43], [10.374, 9.039, 11.878], [1.317, 1.356, 15.817], [2.035, 2.393, 17.78], [2.91, 7.833, 12.283], [0.052, 0.195, 13.851], [6.908, 5.773, 10.478], [8.666, 3.48, 15.149], [5.228, 0.883, 16.097], [9.484, 0.88, 15.951], [0.466, 9.498, 20.26], [1.573, 6.145, 17.558], [9.634, 5.926, 14.54], [0.443, 8.084, 18.147], [5.636, 9.323, 19.561], [7.467, 7.924, 14.943], [5.336, 5.302, 12.791], [3.33, 5.886, 15.914], [2.102, 0.067, 14.54], [5.697, 6.466, 16.939], [4.003, 0.622, 14.673]]}, "structure_after_r2SCAN": {"cell_angstrom": [10.5, 10.5, 29.0], "elements": "O O O O Si Si O Si Si Si Si O O Si O O O O Si O O O Si O O O Si Si O Si Si Si Si O O O O Si O O O Si O Si O O O O Si O O O O O O Si Si O Si O O O O O Si O O O O Si O O Hf O O O O O O O O O O O O O O Hf O Hf O Hf O O Hf O O O O O Hf Hf O Hf O O O O O Hf O Hf Hf Hf O Hf O Hf O Hf O O O O O O Hf Hf Hf O Hf O O O Hf Hf Hf O O O O Hf Hf O O O O La La O O O Zr La O La O O O La La O Zr O O", "tags": "111001101011111101001001001001000101011101111011100000110100111010100101112111121122211222112212121121212222222112221212121211122212112121121112111111111111111111111", "positions_angstrom": [[0.594, 6.824, 10.021], [0.987, 6.798, 12.84], [0.56, 4.217, 13.289], [1.158, 9.436, 7.08], [10.282, 9.322, 7.886], [10.171, 8.118, 10.467], [3.224, 4.424, 12.932], [3.871, 9.848, 6.394], [9.346, 10.189, 12.598], [7.702, 5.45, 6.346], [3.178, 9.8, 9.536], [1.578, 4.54, 10.9], [2.565, 8.482, 10.126], [9.136, 4.954, 15.693], [0.06, 6.089, 19.309], [8.871, 1.044, 11.715], [6.388, 6.367, 6.147], [4.096, 1.857, 11.331], [8.786, 3.986, 8.739], [4.925, 8.612, 6.224], [10.243, 4.598, 8.974], [4.45, 1.598, 8.716], [5.206, 7.167, 6.908], [8.079, 9.596, 13.372], [5.641, 7.363, 8.472], [8.546, 9.056, 5.306], [8.011, 6.457, 11.41], [4.771, 2.083, 7.203], [7.656, 3.997, 5.612], [1.842, 3.872, 12.352], [1.164, 9.407, 5.468], [3.706, 4.853, 7.803], [9.131, 0.048, 5.709], [4.874, 4.909, 8.956], [3.899, 6.18, 6.867], [8.317, 3.311, 10.179], [9.299, 10.493, 7.339], [7.81, 2.2, 11.275], [6.549, 1.504, 10.536], [8.618, 7.616, 10.47], [9.624, 7.906, 7.426], [2.621, 1.136, 11.46], [9.27, 5.538, 11.893], [7.061, 3.121, 14.333], [4.662, 10.08, 10.258], [0.422, 7.996, 5.06], [1.72, 2.244, 12.211], [2.494, 10.313, 12.397], [5.475, 6.261, 9.663], [3.931, 3.467, 6.971], [6.352, 2.299, 7.07], [4.395, 0.877, 6.16], [0.125, 0.099, 5.003], [2.744, 9.601, 5.21], [6.734, 1.719, 15.08], [1.053, 5.298, 9.587], [9.46, 7.758, 5.79], [4.533, 6.665, 10.906], [7.792, 2.586, 6.417], [8.871, 6.288, 5.57], [5.923, 4.222, 14.714], [7.236, 3.002, 12.677], [7.21, 6.78, 12.76], [8.246, 1.367, 5.427], [5.027, 1.163, 10.18], [8.867, 2.793, 7.628], [2.251, 0.613, 9.971], [2.251, 5.004, 8.501], [7.91, 5.144, 7.952], [10.393, 5.685, 13.089], [3.472, 9.816, 7.982], [10.398, 9.345, 9.45], [9.532, 4.432, 19.672], [2.938, 6.134, 20.106], [1.215, 9.644, 23.718], [5.437, 2.648, 19.984], [4.797, 7.513, 14.012], [8.132, 4.264, 18.24], [7.999, 5.925, 16.307], [6.458, 6.146, 23.72], [2.9, 9.65, 20.076], [8.205, 1.153, 18.057], [1.53, 7.894, 21.901], [9.273, 9.649, 23.668], [9.269, 6.153, 23.675], [5.399, 6.259, 19.486], [3.997, 2.761, 16.29], [5.31, 0.896, 23.289], [4.06, 4.404, 21.708], [7.902, 6.15, 22.198], [2.337, 8.933, 15.198], [4.136, 7.816, 19.614], [4.06, 0.897, 21.703], [6.786, 4.398, 21.905], [4.457, 4.722, 16.3], [6.785, 0.898, 21.904], [0.121, 2.782, 19.379], [4.016, 6.156, 23.666], [5.644, 4.238, 17.955], [3.051, 4.658, 17.89], [5.314, 4.398, 23.292], [1.56, 9.624, 18.452], [6.784, 7.898, 21.907], [6.877, 2.678, 18.653], [1.533, 0.896, 21.901], [9.312, 0.898, 21.714], [9.272, 2.648, 23.669], [6.459, 9.648, 23.72], [1.53, 4.4, 21.895], [2.648, 9.646, 22.184], [4.017, 9.649, 23.658], [9.623, 0.934, 19.588], [4.026, 7.933, 15.804], [0.067, 0.896, 23.296], [9.311, 4.4, 21.716], [5.31, 7.897, 23.293], [8.195, 2.59, 20.168], [0.068, 4.397, 23.296], [3.019, 8.066, 17.884], [0.065, 7.895, 23.299], [7.774, 7.883, 18.252], [1.214, 6.143, 23.719], [8.173, 9.781, 19.89], [1.215, 2.65, 23.712], [-0.117, 4.502, 16.621], [0.286, 0.605, 17.892], [4.25, 0.862, 19.539], [2.65, 6.148, 22.187], [7.9, 9.648, 22.197], [4.017, 2.649, 23.657], [6.977, 6.015, 18.15], [6.459, 2.648, 23.716], [3.061, 0.57, 17.906], [5.714, 1.085, 17.973], [7.902, 2.648, 22.195], [9.449, 7.907, 19.519], [2.649, 2.649, 22.182], [2.967, 2.621, 19.896], [8.059, 9.677, 16.323], [9.312, 7.895, 21.714], [8.131, 6.131, 20.059], [4.15, 4.434, 19.598], [7.041, 9.812, 18.073], [4.059, 7.896, 21.705], [5.38, 9.44, 16.311], [10.24, 9.021, 11.84], [1.136, 1.534, 15.583], [1.763, 2.573, 17.55], [2.853, 7.902, 12.24], [-0.123, 0.198, 13.754], [6.849, 5.743, 10.46], [8.494, 3.561, 15.02], [4.954, 1.016, 15.922], [9.299, 0.968, 15.782], [0.213, 9.633, 19.985], [1.323, 6.316, 17.259], [9.622, 5.983, 14.502], [0.178, 8.241, 17.86], [5.371, 9.446, 19.327], [7.267, 8.012, 14.796], [5.267, 5.301, 12.65], [3.103, 6.058, 15.673], [1.917, 0.204, 14.36], [5.464, 6.596, 16.728], [3.832, 0.753, 14.43]]}, "run_times": ["melt and quench of 2 cells with the learned potential PET-MAD, 64 runs (165 atoms): 2,070 to 5,464 s each on 4 vCPUs (AMD EPYC, Intel Xeon).", "r²SCAN relaxation, 128 runs (165 atoms): 116 to 907 s each on 16 vCPUs (AMD EPYC, Intel Xeon).", "HSE06 single point, 4 runs (165 atoms): 551 to 879 s each on 16 vCPUs (AMD EPYC, Intel Xeon)."]}